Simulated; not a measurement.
{"fragment": "C", "formula": "C", "covered_by": "CH3C*, 5 in the cell, or 5.0 a nm²", "face": "Rh(111)", "about": "Part of a network of reactions for the thermal atomic layer deposition of Rh on itself. The slab was cut from the crystal at rev-vdW-DF2's lattice (a = 3.811 Å), and is 6.6 Å thick, with its lowest 50% of atoms held. In rev-vdW-DF2's tests of this slab with Cl, CO and an adatom, a finer k-mesh than the energies' moved an energy of adsorption by up to 0.01 eV (0.6%), a wider cell (where the site was the same) by 0.04 eV (2.1%), and more held layers by 0.06 eV (3.0%), where the percentages are of those energies' mean size. The clean slab has no moment in rev-vdW-DF2, but r²SCAN+rVV10 has a magnetic state that is 3 meV an atom lower, which isn't used.", "method": "Plane-wave PAW DFT in our DFT code. rev-vdW-DF2 made the structures and vibrations, from starts that learned potentials proposed, and r²SCAN+rVV10, optB88-vdW and RPBE are single points on those structures. optB88-vdW is close kin to rev-vdW-DF2, so their agreement shows little. RPBE has no dispersion, so it binds large fragments too weakly, to the slab and to each other. A star marks what is adsorbed. Energies are electronic, with no zero-point energy unless they say so. PET-MAD ran with D3 dispersion. The slab is Rh64, with its lowest 32 atoms held, in a cell of 1.01 nm² by 22.5 Å, with a dipole correction. Its k-mesh is 2×2 shifted for structures and 3×3 shifted for energies, which are extrapolated from a Gaussian smearing of 0.2 eV. Each energy had a search for lower electronic states. rev-vdW-DF2's also tested for a magnet, and the other methods have spin only where it found one. In a bond or a structure the slab's atoms are marked (s) and the layer's (l), and z is from the slab's highest atom under the layer alone. Atoms count as bonded within 1.22 times the sum of their covalent radii plus 0.1 Å, and hollows of different stacking aren't told apart. Wavenumbers are with the slab held still, so by the reduced mass the stretch of a bond to one of its atoms is too low, by up to about half where that atom is much the lighter. The layer is held still too, so the stretch of a heavy atom's bond to one of its light atoms can be several times too low. The layer's copies are spectators, and whatever the equation names is added to them. Every structure has that same count, which stay whole on the slab but are arranged anew, and its energy is taken against the layer alone, as its own search arranged it, which needn't be the lowest way. What is added can squeeze the spectators into the rest of a small cell, which can cost more than on a wide face at this coverage. Only a metal atom that is added, bare or in a complex, may bond to spectators, and not if one of its ligands is their like. Any other bond to one counts as another species, and so as another step. Whether such a layer would form, or last at a process's temperature, isn't tested here.", "the_layer_alone_in_rev-vdW-DF2": {"copies_by_their_bonds": {"C to 3 Rh": 5}}, "known_errors": ["Against 9 binding energies of H, O and small molecules on Ru, Rh and Ir, derived from measurements, the mean absolute error was 0.33 eV (29% of the mean size) in rev-vdW-DF2, 0.49 (43%) in r²SCAN+rVV10, 0.33 (29%) in optB88-vdW and 0.29 (25%) in RPBE. In rev-vdW-DF2, all of them were too strong. RPBE's error is mostly that of NH₃ and two alkanes, which it binds too weakly or not at all. In rev-vdW-DF2, 7 differences between them of over 0.2 eV (0.61 on average) were 25% off, and 100% had the right sign. So rev-vdW-DF2 missed our pass mark (0.2 eV and 25%, with differences under 50% off and 85% right in sign). Trends between faces are barely tested. No measured case had a halogen, a precursor or a large ligand, or was on Mo or a compound.", "That check is of clean faces. Among spectators only two values were checked, water's binding among O on Ru and CO's barrier to burning among O on Rh (with 0.44 of a layer, against the measured 0.5), and the mean absolute error was 0.18 eV (20% of the mean size) in rev-vdW-DF2, 0.33 (37%) in r²SCAN+rVV10, 0.18 (21%) in optB88-vdW and 0.27 (30%) in RPBE. These are too few for a pass.", "A lower arrangement may exist. A fragment that is no step's reactant has seldom had such a start.", "Of 161 random states and tops on covered faces, a search twice as long from another seed found one lower by over 0.1 eV for 29 (18%), by 1.12 eV at most, and only a higher one for 25. It found one for 1 of the 2 that had none.", "In 14 random cases with no spin in the narrower cells, VASP's r²SCAN+rVV10 gave the saddles' heights over their two ends within 0.008 eV of this program's on average (1.0% of their mean size), and 0.04 eV at worst."], "search": "The learned potential PET-MAD relaxed 56 starts, and then 32 changes to the lowest. Some were set aside, as it bonded to a spectator (1 start). Another learned potential relaxed the lowest again. DFT relaxed 4 of the proposed structures.", "reaction": "CH4(g) → C* + 2 H2(g)", "its_energy_eV": {"covered": {"rev-vdW-DF2": 1.54, "r²SCAN+rVV10": 1.55, "optB88-vdW": 1.61, "RPBE": 1.96, "range": "0.42 eV, 25% of their mean size (0.07 eV without RPBE)", "signs": "agree"}, "clean": {"rev-vdW-DF2": 1.39, "r²SCAN+rVV10": 1.4, "optB88-vdW": 1.47, "RPBE": 1.76}}, "rise_from_the_clean_face_eV": {"rev-vdW-DF2": 0.14, "r²SCAN+rVV10": 0.15, "optB88-vdW": 0.14, "RPBE": 0.2, "range": "0.06 eV, 38% of their mean size (0.01 eV without RPBE)", "signs": "agree"}, "in_rev-vdW-DF2": {"bonded": "C to 3 Rh", "bonded_on_the_clean_face": "C to 3 Rh", "bonds_to_the_slab_Å": {"C1–Rh(s)": [1.87, 1.89, 1.92]}, "bader_charge_e": -0.42, "work_function_eV": {"the_layer_alone": 3.92, "with_it": 3.96}, "wavenumbers_cm-1": "481 514 563", "to_the_nearest_spectators_Å": ["C1–C(l) 3.30", "C1–C(l) 3.99", "C1–H(l) 4.67"], "structure_Å": "C1 0.00 0.00 0.90; Rh(s) -1.46 -0.86 0.00; Rh(s) 1.34 -0.88 -0.11; Rh(s) -0.09 1.57 -0.11; C(l) -2.82 -1.68 1.24; C(l) 2.57 3.03 1.21; H(l) 4.16 0.49 2.96"}, "run_times": ["a search for a fragment's layers with the learned potential PET-MAD (124 atoms): 2,012 s on 16 vCPUs (AMD EPYC).", "anneals by molecular dynamics, and relaxations with a learned potential, and not DFT (89 atoms): 124 s on one shared H100.", "relaxations with a learned potential, and not DFT, 2 runs (89 to 90 atoms): 1 s each on one shared H100.", "rev-vdW-DF2 relaxation of a slab in our DFT code, 8 runs (89 to 90 atoms): 38 to 130 s each on 16 vCPUs (AMD EPYC, Intel Xeon).", "rev-vdW-DF2 single point on a slab in our DFT code, with a search for lower electronic states, 3 runs (89 to 90 atoms): 80 to 465 s each on 16 vCPUs (AMD EPYC, Intel Xeon).", "a search for a fragment's poses with the learned potential PET-MAD (65 atoms): 41 s on 16 vCPUs (AMD EPYC).", "a search for a fragment's poses among spectators with the learned potential PET-MAD (90 atoms): 204 s on 16 vCPUs (Intel Xeon).", "r²SCAN+rVV10 single point on a slab in our DFT code, with a search for lower electronic states, 2 runs (89 to 90 atoms): 169 to 199 s each on 16 vCPUs (AMD EPYC).", "optB88-vdW single point on a slab in our DFT code, with a search for lower electronic states, 2 runs (89 to 90 atoms): 45 to 51 s each on 16 vCPUs (AMD EPYC).", "RPBE single point on a slab in our DFT code, with a search for lower electronic states, 2 runs (89 to 90 atoms): 33 to 51 s each on 16 vCPUs (AMD EPYC).", "rev-vdW-DF2 force constants of an adsorbate by finite differences in our DFT code (90 atoms): 71 s on 16 vCPUs (AMD EPYC)."]}